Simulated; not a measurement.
{"film": "amorphous In–Ga–Zn oxide (In:Ga:Zn = 2:2:1)", "defect": "one added H", "method": "Plane-wave PAW DFT in VASP 6.6.1, with the potentials In_d, Ga_d_GW, Zn, O and H, at 450 eV, in a periodic amorphous cell of about 72 metal atoms, made self-consistent at the one k-point (¼, ¼, ¼). Each run begins with a rough one in PBEsol, which in a charged cell gives a BRMIX warning, as it starts from neutral atoms. Every run is a single point at a structure that r²SCAN relaxed in our DFT code, in a cell that a learned potential had quenched. A defect's structure is a minimum from a search about one site. It needn't be the lowest there, nor its charge the stable one. The cell has one defect for about 100 O, and a uniform background cancels any charge. Its O are matched to the perfect film's by the least movement, which also names any vacant site, and a distance from the defect is from the nearest of that site and its H. r²SCAN and LAK are meta-GGAs, and HSE06 is a screened hybrid. A shift is a core electron's binding energy, as XPS sees it, less its element's mean in the perfect cell. An initial-state shift has no hole, and is that of the depth of r²SCAN's 1s level, for the metals too. A shift with the hole comes from the cost in total energy of taking an electron from one atom's O 1s, In 3d, Ga 2p or Zn 2p shell and out of the cell, while the valence electrons relax, without spin, and the atoms and the other core electrons are held. That cost less the 1s level's depth is set against its mean over eight O, or two atoms of that metal, drawn at random from the perfect cell, and the difference is added to the initial-state shift. A defect's cell is aligned with the perfect one on the levels of the half of the atoms that lie furthest from the defect. The atoms described are any hydroxyl's O, the nearest metal to any H on metal and, where electrons are trapped, the nearby metal or pair of metals whose spheres gain most s electrons in r²SCAN. Beside an H, those must also match the metals that hold the electrons in our DFT code. If that leaves no O or no metal, the most changed one is added, which is that within 4 Å whose 1s level the defect moves most, up or down. In, Ga and Zn count as bonded to O within 2.65, 2.35 and 2.5 Å, and to H within 2.45, 2.2 and 2.25, and H to O within 1.3.", "film's_making": "The film is modelled by 8 cubic, periodic and stoichiometric cells of 168 atoms, with no surface and no hydrogen of their own. A learned potential cooled each from a melt, at 10 K/ps from 1,900 to 700 K, at no pressure. r²SCAN relaxed the cells to zero pressure, though a cube keeps a shear stress of about 1 GPa, and aged them: it put a vacancy (neutral, and +2) or a proton at each O, or a hydride beside each metal atom, relaxed, undid that and relaxed again, and kept any form that was over 0.04 eV lower with no O–O or metal–metal bond. A wider search can still find lower ones. A sputtered or ALD film isn't made so, and its structure may differ.", "known_errors": "An initial-state shift can have the wrong sign beside a defect: in our first 450 or so defects, r²SCAN's hole added 0.4 to 1.0 eV at a hydroxyl, and took 0.3 to 1.0 eV from a metal with trapped electrons, 0.2 ± 0.1 from a hydride's metal and 0.1 ± 0.2 from an O beside a vacancy. Beside a charged defect that was alone, with no free carriers, the shifts would be roughly 0.2 eV higher for each positive charge and lower for each negative one, which can be 100% of them, and that isn't added. The few drawn atoms leave the zero of the shifts with a hole unsure by about 0.04 eV, or 8% of a shift of 0.5 eV. In five defects' cells, a cutoff of 600 eV or four k-points moved r²SCAN's shifts by at most 0.01 eV, or 2% of their mean size. Between gases, such shifts were within about 5% of those of PySCF with all electrons, though each metal had only two or three gases. No larger cell was tried, and no second code has repeated a film.", "lab_check": "Against hydroxyls' measured O 1s shifts in eight crystalline hydroxides and oxyhydroxides, r²SCAN's were 14% (0.16 eV) off on average, mostly too small, which passes our bar of 25%. LAK's and HSE06's were 12% off. In amorphous InGaZnO₄, ZnGa₂O₄ and ZnAl₂O₄, seven separations of O 1s from a metal's line, less the same in that metal's own oxide, were 92% (0.23 eV) off in r²SCAN, which misses that bar, though the sources themselves scatter by 0.1 to 0.3 eV. The shifts of metal–metal bonds in GaSe and InSe had the right sign and were 33% too small, but are too few for a test. No shift at a vacancy or a hydride was checked.", "series": "XPS shifts: added H atoms in amorphous In–Ga–Zn oxide (In:Ga:Zn = 2:2:1)", "cell": {"name": "cell 4, site 80", "atoms_with_no_defect": "In28 Ga28 Zn14 O98", "side_Å": 13.07, "film's_density_g/cm³": 5.88}, "charge": "+1", "hydrogen_is": "a hydroxyl", "atoms_within_4_Å_of_the_defect_or_described_below,_by_their_numbers_in_this_cell,_xyz_in_Å": "H 168: 0.00 0.00 0.00; O 92: -0.41 -0.77 -0.46; O 80: 1.29 0.89 1.10; In 21: 0.59 -2.44 0.67; Ga 47: -2.26 -1.34 0.01; In 4: -0.02 -0.46 -2.65; Ga 30: 0.25 2.37 1.33; O 123: -0.62 2.64 -0.31; O 127: 2.14 -0.12 -1.81; O 155: -2.61 -0.16 1.32; O 103: 2.43 -1.53 0.66; O 73: 0.04 -1.29 2.73; Ga 31: -1.37 -0.05 2.70; In 22: 3.14 0.61 0.06; O 115: -0.97 1.74 2.62; O 99: -1.44 -2.93 0.75; O 74: -2.13 -0.09 -2.60; In 24: 2.07 -0.36 2.70; Ga 51: 0.28 3.04 -1.92; O 150: 0.38 1.68 -3.23", "atoms": [{"line": "O 1s of atom 92", "is": "a hydroxyl's O", "neighbours_(and_how_many_O_each_metal_has)": "Ga at 1.99 Å (4 O), In at 2.24 Å (6 O), In at 2.25 Å (6 O); H at 0.988 Å", "from_the_defect_Å": 0.99, "in_the_perfect_film": "Ga at 1.85 Å (4 O), In at 2.09 Å (6 O), In at 2.11 Å (6 O)", "moved_from_there_Å": 0.09, "initial-state_shift_in_r²SCAN_eV": 1.67, "of_which_the_change_from_the_perfect_film_eV": 1.9, "shift_with_the_hole_eV": {"r²SCAN": 2.24, "LAK": 2.38, "HSE06": 2.29}}, {"line": "Ga 2p of atom 47", "is": "the most changed metal within 4 Å", "neighbours": "O at 1.80, 1.81, 1.93 and 1.99 Å; nearest metal Zn at 2.96 Å", "from_the_defect_Å": 2.63, "in_the_perfect_film": "O at 1.82, 1.82, 1.85 and 1.97 Å; nearest metal Zn at 2.88 Å", "moved_from_there_Å": 0.13, "initial-state_shift_in_r²SCAN_eV": 0.93, "of_which_the_change_from_the_perfect_film_eV": 0.69, "shift_with_the_hole_eV": {"r²SCAN": 0.94, "LAK": 0.97, "HSE06": 0.99}}], "other_atoms_within_4_Å": {"columns": "the atom (and its neighbours), its distance from the defect in Å, its initial-state shift in r²SCAN, and the change in that from the perfect film, in eV", "rows": ["O 80 (In2Ga) 1.91 0.27 0.50", "In 21 (6 O) 2.60 0.30 0.41", "In 4 (6 O) 2.68 0.51 0.33", "Ga 30 (4 O) 2.73 0.23 0.22", "O 123 (Ga2Zn) 2.73 0.38 0.10", "O 127 (In4) 2.81 0.30 0.16", "O 155 (Ga2Zn) 2.92 0.63 0.24", "O 103 (In4) 2.94 0.11 0.17", "O 73 (In3Ga) 3.02 0.93 0.14", "Ga 31 (4 O) 3.03 0.47 0.13", "In 22 (6 O) 3.20 0.16 0.21", "O 115 (InGa2) 3.29 0.62 0.09", "O 99 (InGa2Zn) 3.35 0.46 0.38", "O 74 (InGaZn) 3.36 0.25 0.17", "In 24 (6 O) 3.43 0.29 0.19", "Ga 51 (4 O) 3.61 0.18 0.05", "O 150 (In3Ga) 3.66 0.31 0.04"]}, "initial-state_shifts_in_r²SCAN_of_the_cell's_97_O_other_than_a_hydroxyl's": {"mean_change_from_the_perfect_film_of_the_10_within_4_Å_eV": 0.2, "greatest_eV": {"here": 0.93, "at_the_same_sites_in_the_perfect_film": 0.83}, "number_over_+0.8_eV": {"here": 2, "at_the_same_sites_in_the_perfect_film": 1}}, "rough_addition_to_the_shifts_beside_the_defect_if_it_were_alone,_with_no_background_or_free_carriers,_as_a_point_charge_in_the_film's_calculated_static_permittivity_eV": 0.21, "mean_seconds_for_one_hole_on_16_vCPUs,_with_the_last_two_starting_from_r²SCAN's_orbitals": {"the start in PBEsol": 260, "r²SCAN": 500, "LAK": 646, "HSE06": 2896}, "run_times": ["r²SCAN ground state, with core levels and field gradients, in VASP, 2 runs (168 to 169 atoms): 670 to 896 s each on 16 vCPUs (AMD EPYC).", "single points with a core hole in r²SCAN, then LAK, then HSE06, in VASP, 2 runs (169 atoms): 3,441 to 5,164 s each on 16 vCPUs (AMD EPYC).", "LAK ground state, with core levels and field gradients, in VASP (169 atoms): 1,027 s on 16 vCPUs (AMD EPYC).", "HSE06 ground state, with core levels and field gradients, in VASP (169 atoms): 2,476 s on 16 vCPUs (AMD EPYC)."]}